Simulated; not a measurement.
{"formula": "La2Ga3Sn3", "space_group": "Pmmm", "property": "relaxed structure and formation energy", "method": {"name": "r²SCAN", "program": "dft", "known_error": "On alloys and other crystals with few anions or none in our tests, it missed measured formation enthalpies by 0.05 eV per atom and volumes by 1.5% on average. Its competing phases and elements may have used any of our builds. Put on one zero, their energies agreed within 0.13 meV per atom in nine of ten, but about one magnetic run in fifty ended in another state."}, "notes": ["A learned potential took the relaxation's first steps, and DFT finished it. No distortion of lower symmetry was looked for, except any that an order of spins or orbitals brings, so the crystal may be unstable against one.", "The values with spin–orbit coupling rest on a further run, with no atom moved. All the others leave it out.", "The hull is built from a list of measured and predicted phases of these elements, in the same method. Most of those were relaxed by a learned potential and then loosely by DFT, which in a few left the potential's cell as it was.", "The states at the Fermi level are averaged over about 0.1 eV.", "A label such as Ga1 counts that element's sites, in the structure's order.", "The formation energy is relative to double hcp La, α-Ga and grey Sn.", "Our list of phases has no other structure of this formula, so none was compared.", "r²SCAN puts grey tin, the reference for Sn, about 0.1 eV per atom too far below white tin, the metal (against the real difference in Mehl et al., arXiv:2010.07168). So a metal's formation energy can be about 0.1 eV too high for each Sn atom, as our fit to measured intermetallics also finds, with a wide scatter. That changes its energy above the hull only where elemental Sn is a competing phase."], "structure": {"cell": {"a": 4.5, "b": 4.57, "c": 9.688}, "sites": [["La", "2q", 0, 0, 0.2462], ["Ga", "1b", 0.5, 0, 0], ["Ga", "2t", 0.5, 0.5, 0.2177], ["Sn", "1d", 0.5, 0, 0.5], ["Sn", "1e", 0, 0.5, 0], ["Sn", "1g", 0, 0.5, 0.5]], "relaxed_in": "r²SCAN", "before_relaxation": {"source": "a guess, made by putting other elements into another crystal's structure, and relaxing or resizing it with learned potentials", "space_group": "Pmmm", "cell": {"a": 4.559, "b": 4.576, "c": 9.507}, "sites": [["La", "2q", 0, 0, 0.247], ["Ga", "1b", 0.5, 0, 0], ["Ga", "2t", 0.5, 0.5, 0.2147], ["Sn", "1d", 0.5, 0, 0.5], ["Sn", "1e", 0, 0.5, 0], ["Sn", "1g", 0, 0.5, 0.5]]}}, "values": {"formation_energy_eV_per_atom": -0.539, "energy_above_hull_meV_per_atom": 88, "cohesive_energy_eV_per_atom": 3.81, "band_gap_eV": 0.0, "states_at_fermi_level_per_eV_per_atom": 0.46, "unenhanced_sommerfeld_coefficient_mJ_per_K2_per_mol_of_atoms": 1.08, "density_g_per_cm3": 7.03, "volume_Å3_per_atom": 24.9, "magnetic_order": "none", "formation_energy_with_spin_orbit_eV_per_atom": -0.54, "band_gap_with_spin_orbit_eV": 0.0, "states_at_fermi_level_with_spin_orbit_per_eV_per_atom": 0.45, "dimensions_of_bonding": 3, "is_polar": false, "nearest_neighbours_Å": {"Ga–Sn": 3.08, "Ga–Ga": 3.11, "Sn–Sn": 3.21, "La–Ga": 3.22}, "neighbours": {"La": "6 Ga (4 at 3.22 and 2 at 3.28 Å) and 6 Sn (2 at 3.30, 2 at 3.33 and 2 at 3.36 Å) [cuboctahedron]", "Ga1": "4 Ga at 3.11 Å, 4 Sn at 3.21 Å and 4 La at 3.28 Å [cuboctahedron]", "Ga2": "2 Sn at 3.08 Å, 2 Ga at 3.11 Å and 4 La at 3.22 Å", "Sn1": "4 Sn at 3.21 Å and 4 La at 3.33 Å", "Sn2": "8 Ga (4 at 3.08 and 4 at 3.21 Å) and 4 La at 3.30 Å [cuboctahedron]", "Sn3": "4 Sn at 3.21 Å and 4 La at 3.36 Å"}, "lowest_mixture_of_other_formulas": [{"formula": "LaGaSn", "space_group": "P3m1", "share_of_atoms": 0.562, "formation_energy_eV_per_atom": -0.811, "structure_is_from": "Alexandria"}, {"formula": "LaGa3", "space_group": "C2/m", "share_of_atoms": 0.25, "formation_energy_eV_per_atom": -0.682, "structure_is_by_analogy": true}, {"formula": "Sn", "share_of_atoms": 0.188}], "energy_above_that_mixture_meV_per_atom": 88}, "notes_on_the_results": {"notes": ["The relaxed crystal is itself among the listed phases, one built by analogy with a form of La₂In₃Sn₃.", "No moments survive from a start with parallel spins."]}, "run_times": {"relaxation_and_ground_state": ["The learned potential PET-MAD, first guess at the structure, which DFT may not use (8 atoms): 17 s on 4 vCPUs (Intel Xeon).", "r²SCAN single point, 4 runs (8 atoms): from 9 s (168 k-points, light settings) to 20 s (168 k-points, spin-polarised, light settings) on 4 vCPUs (AMD EPYC), summing to 61 s.", "r²SCAN relaxation, 2 runs (8 atoms): 10 s (448 k-points, 6 steps) and 11 s (196 k-points, 7 steps) on 16 vCPUs (AMD EPYC).", "r²SCAN single point with band energies (8 atoms, 216 k-points, bands at 203 k-points): 13 s on 16 vCPUs (AMD EPYC).", "r²SCAN single point with density of states (8 atoms, 147 k-points, 1,176-point k-mesh for the density of states): 9 s on 16 vCPUs (AMD EPYC).", "r²SCAN+SOC single point with density of states (8 atoms, 147 k-points, 1,176-point k-mesh for the density of states): 39 s on 16 vCPUs (AMD EPYC).", "Together these used 27 vCPU-minutes."]}}